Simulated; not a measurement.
{"series": "A molecule breaks one of a surface atom's bonds (the etchant: MeOH; the proton's relay: none; the atom's end groups: F₃; the atom's bonds to the solid: 1; the earlier steps: 2 × HF; the kind of bond: one to the solid)", "what_changes": "the surface and its site", "about": "These values are gathered from the members' own records, and the series may have further members that aren't given here. A pair of members is compared in the methods that have both. The methods disagree on it if two put it in opposite orders, each by more than any stated margin, and it's otherwise too close to tell if one is within that margin. Signs are counted likewise. A percentage is null where the mean size is within the margin. Agreement between methods doesn't show that they're right.", "quantities": [{"quantity": "the barrier from the lowest earlier minimum on the surface to the saddle, in eV", "methods_and_checks": ["Plane-wave PAW DFT on slabs in VASP 6.6.1, with no zero-point terms. A learned potential proposed the structures, r²SCAN+rVV10 converged them, and any other method is a single point on those. Where 17 saddles from the same search were set against experiments, mostly for small molecules on silicon and metals, r²SCAN+rVV10's energy from the gas was off by 0.38 eV on average (70% of their mean size), and too low in 16. Against seven measured activation energies of eliminations from silanes, halodisilanes and germanes in the gas, r²SCAN+rVV10 with zero-point terms was off by 0.18 eV on average (8%), and missed our mark on the changes between like reactions (0.28 eV off, or about 100% of their mean size). On those molecules ωB97M-V (7%) and CCSD(T) (5%) met our marks. The highest step of one atom's removal didn't predict the measured activation energies of eight whole etches of Si and SiO₂, and missed our mark. Three of those, all by halogens or their atoms, had a stage for which no path to a stable product was found, and the other five were off by 0.8 eV on average (about 80%). These checks, and any counts of repeated searches, are from calculations in our DFT code, another code. The quickest 26 of 28 steps that were searched afresh in both codes had the same sort of outcome, though in one a search found only a part of the path. Their r²SCAN+rVV10 barriers and other energies differed by a mean 0.018 eV (under 2%), and by at most 0.05 eV but for two reaction energies (0.13 and 0.28 eV), whose searches probably found different products. The other 2 weren't compared. RPBE has no dispersion term, so can put a state that dispersion binds, as it does a large adsorbed molecule, far too high. The methods' agreement is therefore also counted without it. A value “on a cluster” is a hybrid's on the slab, corrected to the named method on a cluster that is cut from it, and so isn't independent of that hybrid's."], "members": [{"member": "amorphous SiO₂ with 4.1 OH per nm²; site 1; (*O)SiF₃; bond to *O (a back bond)", "note": "Its own record lists a doubt.", "r²SCAN+rVV10": 1.21, "CCSD(T) on a cluster": 1.35, "HSE06-D3(BJ)": 1.21, "rev-vdW-DF2": 1.14, "RPBE": 1.08, "ωB97M-V on a cluster": 1.31}, {"member": "α-cristobalite SiO₂(101) with 4.9 single silanols per nm²; site 1; (*O)SiF₃; bond to *O (a back bond)", "note": "Its own record lists a doubt. Its path starts after some of the surface's atoms have changed their bonds, whose barrier wasn't calculated.", "r²SCAN+rVV10": 1.17, "CCSD(T) on a cluster": 1.47, "HSE06-D3(BJ)": 1.36, "rev-vdW-DF2": 1.23, "RPBE": 2.01, "ωB97M-V on a cluster": 1.33}, {"member": "β-Si₃N₄(0001) with 6.0 NH₂ and 6.0 NH per nm²; site 1; (*N)SiF₃; bond to *N (a back bond)", "note": "Its own record lists a doubt. It counts from a form of the surface 0.13 eV below the prepared one.", "r²SCAN+rVV10": 0.94, "CCSD(T) on a cluster": 1.1, "HSE06-D3(BJ)": 1.06, "rev-vdW-DF2": 0.91, "RPBE": 1.23, "ωB97M-V on a cluster": 1.07}], "agreement": {"margin": 0.03, "all methods but CCSD(T) on a cluster and RPBE and ωB97M-V on a cluster": {"on_each_member's_sign": {"agree": 3, "disagree": 0}, "on_each_pair's_order": {"agree": 2, "disagree": 1}}, "all methods": {"on_each_member's_sign": {"agree": 3, "disagree": 0}, "on_each_pair's_order": {"agree": 1, "disagree": 2}}, "HSE06-D3(BJ) against r²SCAN+rVV10": {"on_each_member's_sign": {"agree": 3, "disagree": 0}, "on_each_pair's_order": {"agree": 2, "disagree": 1}, "mean_difference": 0.103, "mean_absolute_difference_as_percent_of_the_mean_size": 9.3, "mean_absolute_difference_in_changes_between_members_as_percent_of_their_mean_size": 70.4}, "rev-vdW-DF2 against r²SCAN+rVV10": {"on_each_member's_sign": {"agree": 3, "disagree": 0}, "on_each_pair's_order": {"agree": 2, "disagree": 1}, "mean_difference": -0.0133, "mean_absolute_difference_as_percent_of_the_mean_size": 4.8, "mean_absolute_difference_in_changes_between_members_as_percent_of_their_mean_size": 48.1}, "CCSD(T) on a cluster against r²SCAN+rVV10": {"on_each_member's_sign": {"agree": 3, "disagree": 0}, "on_each_pair's_order": {"agree": 2, "disagree": 1}, "mean_difference": 0.2, "mean_absolute_difference_as_percent_of_the_mean_size": 18.1, "mean_absolute_difference_in_changes_between_members_as_percent_of_their_mean_size": 59.3}, "RPBE against r²SCAN+rVV10": {"on_each_member's_sign": {"agree": 3, "disagree": 0}, "on_each_pair's_order": {"agree": 1, "disagree": 2}, "mean_difference": 0.333, "mean_absolute_difference_as_percent_of_the_mean_size": 38.0, "mean_absolute_difference_in_changes_between_members_as_percent_of_their_mean_size": 359.3}, "ωB97M-V on a cluster against r²SCAN+rVV10": {"on_each_member's_sign": {"agree": 3, "disagree": 0}, "on_each_pair's_order": {"agree": 2, "disagree": 0, "too_close_to_tell": 1}, "mean_difference": 0.13, "mean_absolute_difference_as_percent_of_the_mean_size": 11.7, "mean_absolute_difference_in_changes_between_members_as_percent_of_their_mean_size": 22.2}}}, {"quantity": "the largest rise on the whole way from the reactants to the products, any desorption included, in eV", "methods_and_checks": ["Plane-wave PAW DFT on slabs in VASP 6.6.1, with no zero-point terms. A learned potential proposed the structures, r²SCAN+rVV10 converged them, and any other method is a single point on those. Where 17 saddles from the same search were set against experiments, mostly for small molecules on silicon and metals, r²SCAN+rVV10's energy from the gas was off by 0.38 eV on average (70% of their mean size), and too low in 16. Against seven measured activation energies of eliminations from silanes, halodisilanes and germanes in the gas, r²SCAN+rVV10 with zero-point terms was off by 0.18 eV on average (8%), and missed our mark on the changes between like reactions (0.28 eV off, or about 100% of their mean size). On those molecules ωB97M-V (7%) and CCSD(T) (5%) met our marks. The highest step of one atom's removal didn't predict the measured activation energies of eight whole etches of Si and SiO₂, and missed our mark. Three of those, all by halogens or their atoms, had a stage for which no path to a stable product was found, and the other five were off by 0.8 eV on average (about 80%). These checks, and any counts of repeated searches, are from calculations in our DFT code, another code. The quickest 26 of 28 steps that were searched afresh in both codes had the same sort of outcome, though in one a search found only a part of the path. Their r²SCAN+rVV10 barriers and other energies differed by a mean 0.018 eV (under 2%), and by at most 0.05 eV but for two reaction energies (0.13 and 0.28 eV), whose searches probably found different products. The other 2 weren't compared. RPBE has no dispersion term, so can put a state that dispersion binds, as it does a large adsorbed molecule, far too high. The methods' agreement is therefore also counted without it. A value “on a cluster” is a hybrid's on the slab, corrected to the named method on a cluster that is cut from it, and so isn't independent of that hybrid's."], "members": [{"member": "amorphous SiO₂ with 4.1 OH per nm²; site 1; (*O)SiF₃; bond to *O (a back bond)", "note": "Its own record lists a doubt.", "r²SCAN+rVV10": 1.21, "CCSD(T) on a cluster": 1.35, "HSE06-D3(BJ)": 1.21, "rev-vdW-DF2": 1.14, "RPBE": 1.08, "ωB97M-V on a cluster": 1.31}, {"member": "α-cristobalite SiO₂(101) with 4.9 single silanols per nm²; site 1; (*O)SiF₃; bond to *O (a back bond)", "note": "Its own record lists a doubt. Its path starts after some of the surface's atoms have changed their bonds, whose barrier wasn't calculated.", "r²SCAN+rVV10": 1.17, "CCSD(T) on a cluster": 1.47, "HSE06-D3(BJ)": 1.36, "rev-vdW-DF2": 1.23, "RPBE": 2.01, "ωB97M-V on a cluster": 1.33}, {"member": "β-Si₃N₄(0001) with 6.0 NH₂ and 6.0 NH per nm²; site 1; (*N)SiF₃; bond to *N (a back bond)", "note": "Its own record lists a doubt. It counts from a form of the surface 0.13 eV below the prepared one.", "r²SCAN+rVV10": 0.94, "CCSD(T) on a cluster": 1.1, "HSE06-D3(BJ)": 1.06, "rev-vdW-DF2": 0.91, "RPBE": 1.23, "ωB97M-V on a cluster": 1.07}], "agreement": {"margin": 0.03, "all methods but CCSD(T) on a cluster and RPBE and ωB97M-V on a cluster": {"on_each_member's_sign": {"agree": 3, "disagree": 0}, "on_each_pair's_order": {"agree": 2, "disagree": 1}}, "all methods": {"on_each_member's_sign": {"agree": 3, "disagree": 0}, "on_each_pair's_order": {"agree": 1, "disagree": 2}}, "HSE06-D3(BJ) against r²SCAN+rVV10": {"on_each_member's_sign": {"agree": 3, "disagree": 0}, "on_each_pair's_order": {"agree": 2, "disagree": 1}, "mean_difference": 0.103, "mean_absolute_difference_as_percent_of_the_mean_size": 9.3, "mean_absolute_difference_in_changes_between_members_as_percent_of_their_mean_size": 70.4}, "rev-vdW-DF2 against r²SCAN+rVV10": {"on_each_member's_sign": {"agree": 3, "disagree": 0}, "on_each_pair's_order": {"agree": 2, "disagree": 1}, "mean_difference": -0.0133, "mean_absolute_difference_as_percent_of_the_mean_size": 4.8, "mean_absolute_difference_in_changes_between_members_as_percent_of_their_mean_size": 48.1}, "CCSD(T) on a cluster against r²SCAN+rVV10": {"on_each_member's_sign": {"agree": 3, "disagree": 0}, "on_each_pair's_order": {"agree": 2, "disagree": 1}, "mean_difference": 0.2, "mean_absolute_difference_as_percent_of_the_mean_size": 18.1, "mean_absolute_difference_in_changes_between_members_as_percent_of_their_mean_size": 59.3}, "RPBE against r²SCAN+rVV10": {"on_each_member's_sign": {"agree": 3, "disagree": 0}, "on_each_pair's_order": {"agree": 1, "disagree": 2}, "mean_difference": 0.333, "mean_absolute_difference_as_percent_of_the_mean_size": 38.0, "mean_absolute_difference_in_changes_between_members_as_percent_of_their_mean_size": 359.3}, "ωB97M-V on a cluster against r²SCAN+rVV10": {"on_each_member's_sign": {"agree": 3, "disagree": 0}, "on_each_pair's_order": {"agree": 2, "disagree": 0, "too_close_to_tell": 1}, "mean_difference": 0.13, "mean_absolute_difference_as_percent_of_the_mean_size": 11.7, "mean_absolute_difference_in_changes_between_members_as_percent_of_their_mean_size": 22.2}}}, {"quantity": "the saddle's energy from the gas, in eV", "methods_and_checks": ["Plane-wave PAW DFT on slabs in VASP 6.6.1, with no zero-point terms. A learned potential proposed the structures, r²SCAN+rVV10 converged them, and any other method is a single point on those. Where 17 saddles from the same search were set against experiments, mostly for small molecules on silicon and metals, r²SCAN+rVV10's energy from the gas was off by 0.38 eV on average (70% of their mean size), and too low in 16. Against seven measured activation energies of eliminations from silanes, halodisilanes and germanes in the gas, r²SCAN+rVV10 with zero-point terms was off by 0.18 eV on average (8%), and missed our mark on the changes between like reactions (0.28 eV off, or about 100% of their mean size). On those molecules ωB97M-V (7%) and CCSD(T) (5%) met our marks. The highest step of one atom's removal didn't predict the measured activation energies of eight whole etches of Si and SiO₂, and missed our mark. Three of those, all by halogens or their atoms, had a stage for which no path to a stable product was found, and the other five were off by 0.8 eV on average (about 80%). These checks, and any counts of repeated searches, are from calculations in our DFT code, another code. The quickest 26 of 28 steps that were searched afresh in both codes had the same sort of outcome, though in one a search found only a part of the path. Their r²SCAN+rVV10 barriers and other energies differed by a mean 0.018 eV (under 2%), and by at most 0.05 eV but for two reaction energies (0.13 and 0.28 eV), whose searches probably found different products. The other 2 weren't compared. RPBE has no dispersion term, so can put a state that dispersion binds, as it does a large adsorbed molecule, far too high. The methods' agreement is therefore also counted without it. A value “on a cluster” is a hybrid's on the slab, corrected to the named method on a cluster that is cut from it, and so isn't independent of that hybrid's."], "members": [{"member": "amorphous SiO₂ with 4.1 OH per nm²; site 1; (*O)SiF₃; bond to *O (a back bond)", "note": "Its own record lists a doubt.", "r²SCAN+rVV10": 0.44, "CCSD(T) on a cluster": 0.69, "HSE06-D3(BJ)": 0.56, "rev-vdW-DF2": 0.44, "RPBE": 1.07, "ωB97M-V on a cluster": 0.57}, {"member": "α-cristobalite SiO₂(101) with 4.9 single silanols per nm²; site 1; (*O)SiF₃; bond to *O (a back bond)", "note": "Its own record lists a doubt. Its path starts after some of the surface's atoms have changed their bonds, whose barrier wasn't calculated.", "r²SCAN+rVV10": 0.4, "CCSD(T) on a cluster": 0.73, "HSE06-D3(BJ)": 0.62, "rev-vdW-DF2": 0.5, "RPBE": 1.7, "ωB97M-V on a cluster": 0.59}, {"member": "β-Si₃N₄(0001) with 6.0 NH₂ and 6.0 NH per nm²; site 1; (*N)SiF₃; bond to *N (a back bond)", "note": "Its own record lists a doubt. It counts from a form of the surface 0.13 eV below the prepared one.", "r²SCAN+rVV10": 0.35, "CCSD(T) on a cluster": 0.55, "HSE06-D3(BJ)": 0.5, "rev-vdW-DF2": 0.38, "RPBE": 1.11, "ωB97M-V on a cluster": 0.52}], "agreement": {"margin": 0.03, "all methods but CCSD(T) on a cluster and RPBE and ωB97M-V on a cluster": {"on_each_member's_sign": {"agree": 3, "disagree": 0}, "on_each_pair's_order": {"agree": 2, "disagree": 1}}, "all methods": {"on_each_member's_sign": {"agree": 3, "disagree": 0}, "on_each_pair's_order": {"agree": 1, "disagree": 2}}, "HSE06-D3(BJ) against r²SCAN+rVV10": {"on_each_member's_sign": {"agree": 3, "disagree": 0}, "on_each_pair's_order": {"agree": 2, "disagree": 1}, "mean_difference": 0.163, "mean_absolute_difference_as_percent_of_the_mean_size": 41.2, "mean_absolute_difference_in_changes_between_members_as_percent_of_their_mean_size": 111.1}, "rev-vdW-DF2 against r²SCAN+rVV10": {"on_each_member's_sign": {"agree": 3, "disagree": 0}, "on_each_pair's_order": {"agree": 2, "disagree": 1}, "mean_difference": 0.0433, "mean_absolute_difference_as_percent_of_the_mean_size": 10.9, "mean_absolute_difference_in_changes_between_members_as_percent_of_their_mean_size": 111.1}, "CCSD(T) on a cluster against r²SCAN+rVV10": {"on_each_member's_sign": {"agree": 3, "disagree": 0}, "on_each_pair's_order": {"agree": 2, "disagree": 1}, "mean_difference": 0.26, "mean_absolute_difference_as_percent_of_the_mean_size": 65.5, "mean_absolute_difference_in_changes_between_members_as_percent_of_their_mean_size": 144.4}, "RPBE against r²SCAN+rVV10": {"on_each_member's_sign": {"agree": 3, "disagree": 0}, "on_each_pair's_order": {"agree": 1, "disagree": 2}, "mean_difference": 0.897, "mean_absolute_difference_as_percent_of_the_mean_size": 226.1, "mean_absolute_difference_in_changes_between_members_as_percent_of_their_mean_size": 744.4}, "ωB97M-V on a cluster against r²SCAN+rVV10": {"on_each_member's_sign": {"agree": 3, "disagree": 0}, "on_each_pair's_order": {"agree": 2, "disagree": 0, "too_close_to_tell": 1}, "mean_difference": 0.163, "mean_absolute_difference_as_percent_of_the_mean_size": 41.2, "mean_absolute_difference_in_changes_between_members_as_percent_of_their_mean_size": 66.7}}}, {"quantity": "the adsorption energy, in eV", "methods_and_checks": ["Plane-wave PAW DFT on slabs in VASP 6.6.1, with no zero-point terms. A learned potential proposed the structures, r²SCAN+rVV10 converged them, and any other method is a single point on those. Where 17 saddles from the same search were set against experiments, mostly for small molecules on silicon and metals, r²SCAN+rVV10's energy from the gas was off by 0.38 eV on average (70% of their mean size), and too low in 16. Against seven measured activation energies of eliminations from silanes, halodisilanes and germanes in the gas, r²SCAN+rVV10 with zero-point terms was off by 0.18 eV on average (8%), and missed our mark on the changes between like reactions (0.28 eV off, or about 100% of their mean size). On those molecules ωB97M-V (7%) and CCSD(T) (5%) met our marks. The highest step of one atom's removal didn't predict the measured activation energies of eight whole etches of Si and SiO₂, and missed our mark. Three of those, all by halogens or their atoms, had a stage for which no path to a stable product was found, and the other five were off by 0.8 eV on average (about 80%). These checks, and any counts of repeated searches, are from calculations in our DFT code, another code. The quickest 26 of 28 steps that were searched afresh in both codes had the same sort of outcome, though in one a search found only a part of the path. Their r²SCAN+rVV10 barriers and other energies differed by a mean 0.018 eV (under 2%), and by at most 0.05 eV but for two reaction energies (0.13 and 0.28 eV), whose searches probably found different products. The other 2 weren't compared. RPBE has no dispersion term, so can put a state that dispersion binds, as it does a large adsorbed molecule, far too high. The methods' agreement is therefore also counted without it. A value “on a cluster” is a hybrid's on the slab, corrected to the named method on a cluster that is cut from it, and so isn't independent of that hybrid's."], "members": [{"member": "amorphous SiO₂ with 4.1 OH per nm²; site 1; (*O)SiF₃; bond to *O (a back bond)", "note": "Its own record lists a doubt.", "r²SCAN+rVV10": -0.77, "CCSD(T) on a cluster": -0.65, "HSE06-D3(BJ)": -0.65, "rev-vdW-DF2": -0.69, "RPBE": -0.01, "ωB97M-V on a cluster": -0.73}, {"member": "α-cristobalite SiO₂(101) with 4.9 single silanols per nm²; site 1; (*O)SiF₃; bond to *O (a back bond)", "note": "Its own record lists a doubt. Its path starts after some of the surface's atoms have changed their bonds, whose barrier wasn't calculated.", "r²SCAN+rVV10": -0.76, "CCSD(T) on a cluster": -0.74, "HSE06-D3(BJ)": -0.74, "rev-vdW-DF2": -0.73, "RPBE": -0.31, "ωB97M-V on a cluster": -0.74}, {"member": "β-Si₃N₄(0001) with 6.0 NH₂ and 6.0 NH per nm²; site 1; (*N)SiF₃; bond to *N (a back bond)", "note": "Its own record lists a doubt. It counts from a form of the surface 0.13 eV below the prepared one.", "r²SCAN+rVV10": -0.58, "CCSD(T) on a cluster": -0.55, "HSE06-D3(BJ)": -0.56, "rev-vdW-DF2": -0.54, "RPBE": -0.12, "ωB97M-V on a cluster": -0.55}], "agreement": {"margin": 0.03, "all methods but CCSD(T) on a cluster and RPBE and ωB97M-V on a cluster": {"on_each_member's_sign": {"agree": 3, "disagree": 0}, "on_each_pair's_order": {"agree": 2, "disagree": 0, "too_close_to_tell": 1}}, "all methods": {"on_each_member's_sign": {"agree": 2, "disagree": 0, "too_close_to_tell": 1}, "on_each_pair's_order": {"agree": 1, "disagree": 1, "too_close_to_tell": 1}}, "HSE06-D3(BJ) against r²SCAN+rVV10": {"on_each_member's_sign": {"agree": 3, "disagree": 0}, "on_each_pair's_order": {"agree": 2, "disagree": 0, "too_close_to_tell": 1}, "mean_difference": 0.0533, "mean_absolute_difference_as_percent_of_the_mean_size": 7.6, "mean_absolute_difference_in_changes_between_members_as_percent_of_their_mean_size": 52.6}, "rev-vdW-DF2 against r²SCAN+rVV10": {"on_each_member's_sign": {"agree": 3, "disagree": 0}, "on_each_pair's_order": {"agree": 2, "disagree": 0, "too_close_to_tell": 1}, "mean_difference": 0.05, "mean_absolute_difference_as_percent_of_the_mean_size": 7.1, "mean_absolute_difference_in_changes_between_members_as_percent_of_their_mean_size": 26.3}, "CCSD(T) on a cluster against r²SCAN+rVV10": {"on_each_member's_sign": {"agree": 3, "disagree": 0}, "on_each_pair's_order": {"agree": 2, "disagree": 0, "too_close_to_tell": 1}, "mean_difference": 0.0567, "mean_absolute_difference_as_percent_of_the_mean_size": 8.1, "mean_absolute_difference_in_changes_between_members_as_percent_of_their_mean_size": 52.6}, "RPBE against r²SCAN+rVV10": {"on_each_member's_sign": {"agree": 2, "disagree": 0, "too_close_to_tell": 1}, "on_each_pair's_order": {"agree": 1, "disagree": 1, "too_close_to_tell": 1}, "mean_difference": 0.557, "mean_absolute_difference_as_percent_of_the_mean_size": 79.1, "mean_absolute_difference_in_changes_between_members_as_percent_of_their_mean_size": 163.2}, "ωB97M-V on a cluster against r²SCAN+rVV10": {"on_each_member's_sign": {"agree": 3, "disagree": 0}, "on_each_pair's_order": {"agree": 2, "disagree": 0, "too_close_to_tell": 1}, "mean_difference": 0.03, "mean_absolute_difference_as_percent_of_the_mean_size": 4.3, "mean_absolute_difference_in_changes_between_members_as_percent_of_their_mean_size": 10.5}}}, {"quantity": "the reaction energy, in eV", "methods_and_checks": ["Plane-wave PAW DFT on slabs in VASP 6.6.1, with no zero-point terms. A learned potential proposed the structures, r²SCAN+rVV10 converged them, and any other method is a single point on those. Where 17 saddles from the same search were set against experiments, mostly for small molecules on silicon and metals, r²SCAN+rVV10's energy from the gas was off by 0.38 eV on average (70% of their mean size), and too low in 16. Against seven measured activation energies of eliminations from silanes, halodisilanes and germanes in the gas, r²SCAN+rVV10 with zero-point terms was off by 0.18 eV on average (8%), and missed our mark on the changes between like reactions (0.28 eV off, or about 100% of their mean size). On those molecules ωB97M-V (7%) and CCSD(T) (5%) met our marks. The highest step of one atom's removal didn't predict the measured activation energies of eight whole etches of Si and SiO₂, and missed our mark. Three of those, all by halogens or their atoms, had a stage for which no path to a stable product was found, and the other five were off by 0.8 eV on average (about 80%). These checks, and any counts of repeated searches, are from calculations in our DFT code, another code. The quickest 26 of 28 steps that were searched afresh in both codes had the same sort of outcome, though in one a search found only a part of the path. Their r²SCAN+rVV10 barriers and other energies differed by a mean 0.018 eV (under 2%), and by at most 0.05 eV but for two reaction energies (0.13 and 0.28 eV), whose searches probably found different products. The other 2 weren't compared. RPBE has no dispersion term, so can put a state that dispersion binds, as it does a large adsorbed molecule, far too high. The methods' agreement is therefore also counted without it. A value “on a cluster” is a hybrid's on the slab, corrected to the named method on a cluster that is cut from it, and so isn't independent of that hybrid's."], "members": [{"member": "amorphous SiO₂ with 4.1 OH per nm²; site 1; (*O)SiF₃; bond to *O (a back bond)", "note": "Its own record lists a doubt. It's to the lowest product found. The path's own is +0.35 eV in r²SCAN+rVV10.", "r²SCAN+rVV10": 0.12, "HSE06-D3(BJ)": 0.14, "rev-vdW-DF2": 0.04, "RPBE": -0.12}, {"member": "α-cristobalite SiO₂(101) with 4.9 single silanols per nm²; site 1; (*O)SiF₃; bond to *O (a back bond)", "note": "Its own record lists a doubt. Its path starts after some of the surface's atoms have changed their bonds, whose barrier wasn't calculated. It's to the lowest product found. The path's own is +0.22 eV in r²SCAN+rVV10.", "r²SCAN+rVV10": 0.13, "HSE06-D3(BJ)": 0.19, "rev-vdW-DF2": 0.08, "RPBE": -0.16}, {"member": "β-Si₃N₄(0001) with 6.0 NH₂ and 6.0 NH per nm²; site 1; (*N)SiF₃; bond to *N (a back bond)", "note": "Its own record lists a doubt. It counts from a form of the surface 0.13 eV below the prepared one.", "r²SCAN+rVV10": -0.24, "CCSD(T) on a cluster": -0.31, "HSE06-D3(BJ)": -0.17, "rev-vdW-DF2": -0.24, "RPBE": -0.69, "ωB97M-V on a cluster": -0.22}], "agreement": {"margin": 0.03, "all methods but RPBE and CCSD(T) on a cluster and ωB97M-V on a cluster": {"on_each_member's_sign": {"agree": 3, "disagree": 0}, "on_each_pair's_order": {"agree": 2, "disagree": 0, "too_close_to_tell": 1}}, "all methods": {"on_each_member's_sign": {"agree": 1, "disagree": 2}, "on_each_pair's_order": {"agree": 2, "disagree": 1}}, "HSE06-D3(BJ) against r²SCAN+rVV10": {"on_each_member's_sign": {"agree": 3, "disagree": 0}, "on_each_pair's_order": {"agree": 2, "disagree": 0, "too_close_to_tell": 1}, "mean_difference": 0.05, "mean_absolute_difference_as_percent_of_the_mean_size": 30.6, "mean_absolute_difference_in_changes_between_members_as_percent_of_their_mean_size": 13.5}, "rev-vdW-DF2 against r²SCAN+rVV10": {"on_each_member's_sign": {"agree": 3, "disagree": 0}, "on_each_pair's_order": {"agree": 2, "disagree": 0, "too_close_to_tell": 1}, "mean_difference": -0.0433, "mean_absolute_difference_as_percent_of_the_mean_size": 26.5, "mean_absolute_difference_in_changes_between_members_as_percent_of_their_mean_size": 21.6}, "RPBE against r²SCAN+rVV10": {"on_each_member's_sign": {"agree": 1, "disagree": 2}, "on_each_pair's_order": {"agree": 2, "disagree": 0, "too_close_to_tell": 1}, "mean_difference": -0.327, "mean_absolute_difference_as_percent_of_the_mean_size": 200.0, "mean_absolute_difference_in_changes_between_members_as_percent_of_their_mean_size": 56.8}}}]}